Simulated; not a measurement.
{"material": "RhGe on 4H-SiC(000-1)", "family": "contacts to silicon carbide", "design": {"semiconductor": "4H-SiC", "face": "(000-1)", "contact": "RhGe"}, "name": "RhGe on 4H-SiC(000-1)", "semiconductor": "4H-SiC", "semiconductor_face": "(000-1)", "contact": "RhGe", "contact_structure": "MnP type", "contact_space_group": "Pnma", "spin": "none, so any magnetic order is left out", "terminating_element": null, "segregated_element": null, "method": "Periodic cells of alternating semiconductor and contact, each with two interfaces and its own orientation of the contact, which takes the strain. The learned potential PET-MAD chose each cell's endings and arrangement. Our DFT code then relaxed all but the semiconductor's middle in r²SCAN (PAW, 480 eV). A barrier joins r²SCAN's Fermi level to the bulk's HSE06 band edges through the electrostatic potential in that middle, with spin–orbit coupling in the valence edge. It is the named face's, and the interface energy is the mean of that face's and the opposite one's. The interface energy is against the bulk semiconductor and the strained contact, whose strain energy is the learned potential's, at the chemical potentials given, and against the pure element for any added atoms. A relaxation has settled once its forces are under 0.12 eV/Å and the next step promises under 0.03 eV, or once they are under 0.35 eV/Å and two steps have gained under 0.03 eV.", "check_against_measurements": {"summary": "This method failed its comparison with measurements on such contacts. Against 8 published barriers of cleanly laid or reacted contacts on bare 6H-SiC, it was 0.39 eV off (root mean square), and 0.18 eV too high on average. Seven more, on oxygen-covered 3C-SiC, were 0.71 eV too low. Over all 15, the difference between two contacts was 0.51 eV off, which is worse than the 0.41 eV of predicting none, and had the right sign in only 12 of 23 pairs that differ by 0.2 eV or more. Most compounds, and interface energies, are unchecked. The calculated gaps are 0.11 to 0.14 eV under the measured ones in Hara's thesis (Kyoto University). So these values are this method's, and aren't known to be a real contact's.", "properties": {}}, "notes": ["on this polar face the barrier is rough, as the potential's slope in the semiconductor's middle is followed in a straight line to the face", "every interface is clean and at 0 K; the search lets the outer 3 to 4 Å of each crystal mix, which for a reactive metal can take up most or all of the contact, as that may be only 11 Å thick", "the search is short and can miss the lowest arrangement, and the barriers have no image lowering or band bending", "the k-mesh is shifted to leave out the zone's centre, so states at a band's very edge aren't sampled; a negative barrier means that the Fermi level lies in the band, and its size is rough", "VASP supplied the band edges' small steps from the k-mesh to the true extrema, and the spin–orbit shift", "the search could add or remove outer atoms, so the element that meets the contact needn't be the one that usually ends this face"], "caution": "Some of these results are doubtful; see the notes after them.", "electron_barrier_eV": 1.34, "hole_barrier_eV": 1.8, "hse06_band_gap_eV": 3.14, "interface_energy_J_per_m2": 1.53, "values_are": "means over the cells", "cells_without_a_result": 0, "barrier_standard_error_eV": 0.19, "barrier_standard_error_is": "from the 0.27 eV by which such a contact's cells usually scatter", "chemical_potentials_against_the_elements_eV": {"Si": -0.36, "C": -0.36, "Rh": -0.56, "Ge": -0.56}, "cells": [{"contact_face": "(100)", "contact_strains_percent": [6.9, -4.3], "area_angstrom2": 65.5, "formula": "C72Ge24Rh30Si81", "electron_barrier_eV": 1.45, "hole_barrier_eV": 1.69, "interface_energy_J_per_m2": 1.57, "rough_electron_barrier_at_the_opposite_face_eV": 1.64, "k_mesh": [4, 4, 1], "largest_force_eV_per_angstrom": 0.057, "relaxation_settled": true, "thickest_mixed_layer_angstrom": 0.7, "contact_atoms": 54, "contact_atoms_over_3.6_angstrom_from_the_semiconductors": 30, "structure_from_the_learned_potential": {"lattice_angstrom": [[6.152, 0.0, 0.0], [0.0, 10.655, 0.0], [2.491, -2.956, 37.463]], "species": ["Rh", "Rh", "Rh", "Rh", "Rh", "Rh", "Ge", "Ge", "Ge", "Ge", "Ge", "Ge", "Si", "Rh", "Rh", "Rh", "Rh", "Rh", "Rh", "Si", "Si", "Si", "Si", "Si", "Si", "Si", "Si", "C", "C", "C", "C", "C", "C", "C", "C", "Si", "Si", "Si", "Si", "Si", "Si", "Si", "Si", "C", "C", "C", "C", "C", "C", "C", "C", "Si", "Si", "Si", "Si", "Si", "Si", "Si", "Si", "C", "C", "C", "C", "C", "C", "C", "C", "Si", "Si", "Si", "Si", "Si", "Si", "Si", "Si", "C", "C", "C", "C", "C", "C", "C", "C", "Si", "Si", "Si", "Si", "Si", "Si", "Si", "Si", "C", "C", "C", "C", "C", "C", "C", "C", "Si", "Si", "Si", "Si", "Si", "Si", "Si", "Si", "C", "C", "C", "C", "C", "C", "C", "C", "Si", "Si", "Si", "Si", "Si", "Si", "Si", "Si", "C", "C", "C", "C", "C", "C", "C", "C", "Si", "Si", "Si", "Si", "Si", "Si", "Si", "Si", "C", "C", "C", "C", "C", "C", "C", "C", "Si", "Si", "Si", "Si", "Si", "Si", "Si", "Si", "C", "C", "C", "C", "C", "C", "C", "C", "Si", "Si", "Si", "Si", "Si", "Si", "Si", "Si", "Rh", "Rh", "Rh", "Rh", "Rh", "Rh", "Ge", "Ge", "Ge", "Ge", "Ge", "Ge", "Rh", "Rh", "Rh", "Rh", "Rh", "Rh", "Ge", "Ge", "Ge", "Ge", "Ge", "Ge", "Rh", "Rh", "Rh", "Rh", "Rh", "Rh", "Ge", "Ge", "Ge", "Ge", "Ge", "Ge"], "cartesian_positions_angstrom": [[2.57, 0.223, -15.421], [0.148, 5.736, -15.36], [2.562, 7.497, -15.371], [0.054, 1.978, -15.232], [0.091, 9.234, -15.277], [2.498, 4.017, -14.901], [4.059, 5.828, -14.398], [3.98, 9.133, -14.198], [3.783, 2.01, -14.183], [0.964, 0.18, -13.515], [0.85, 7.573, -13.542], [0.562, 3.422, -13.277], [2.006, 5.365, -12.849], [3.173, 0.127, -12.656], [5.807, 5.598, -12.659], [3.136, 7.387, -12.488], [5.483, 1.586, -12.429], [5.599, 9.15, -12.332], [3.01, 3.335, -12.122], [4.525, 7.965, -10.465], [1.653, 7.969, -10.456], [6.094, 0.093, -10.432], [3.084, 5.397, -10.428], [4.695, 2.591, -10.384], [1.497, 2.636, -10.41], [-0.003, 5.341, -10.381], [3.095, 0.012, -10.357], [0.028, 8.873, -9.959], [3.1, 3.56, -9.851], [1.52, 0.888, -9.77], [0.018, 3.564, -9.749], [4.612, 6.223, -9.74], [1.541, 6.218, -9.75], [3.085, 8.903, -9.698], [4.598, 0.881, -9.634], [-0.0, 8.883, -7.948], [1.526, 0.893, -7.874], [3.079, 3.551, -7.904], [4.608, 6.221, -7.866], [0.009, 3.553, -7.865], [1.546, 6.222, -7.87], [3.075, 8.881, -7.846], [4.612, 0.887, -7.805], [0.002, 7.117, -7.278], [1.522, 9.768, -7.267], [4.612, 4.438, -7.264], [1.55, 4.441, -7.261], [4.628, 9.753, -7.246], [3.062, 1.787, -7.246], [3.074, 7.105, -7.234], [0.003, 1.785, -7.228], [3.076, 7.104, -5.348], [4.622, 9.76, -5.351], [3.07, 1.783, -5.35], [4.613, 4.439, -5.358], [0.001, 7.112, -5.366], [1.53, 9.767, -5.36], [0.004, 1.781, -5.344], [1.543, 4.442, -5.357], [4.617, 6.217, -4.727], [0.002, 8.877, -4.716], [4.612, 0.888, -4.724], [0.002, 3.557, -4.722], [1.535, 6.217, -4.725], [3.074, 8.882, -4.724], [1.538, 0.887, -4.719], [3.077, 3.556, -4.718], [4.614, 6.215, -2.832], [0.0, 8.879, -2.832], [4.614, 0.888, -2.832], [0.0, 3.552, -2.832], [1.538, 6.215, -2.832], [3.076, 8.879, -2.832], [1.538, 0.888, -2.832], [3.076, 3.552, -2.832], [6.152, 5.327, -2.209], [1.538, 7.991, -2.209], [0.0, 0.0, -2.209], [1.538, 2.664, -2.209], [3.076, 5.327, -2.209], [4.614, 7.991, -2.209], [3.076, 10.655, -2.209], [4.614, 2.664, -2.209], [6.152, 5.327, -0.315], [1.538, 7.991, -0.315], [0.0, 0.0, -0.315], [1.538, 2.664, -0.315], [3.076, 5.327, -0.315], [4.614, 7.991, -0.315], [3.076, 10.655, -0.315], [4.614, 2.664, -0.315], [4.614, 6.215, 0.315], [0.0, 8.879, 0.315], [4.614, 0.888, 0.315], [0.0, 3.552, 0.315], [1.538, 6.215, 0.315], [3.076, 8.879, 0.315], [1.538, 0.888, 0.315], [3.076, 3.552, 0.315], [4.614, 6.215, 2.203], [0.0, 8.879, 2.203], [4.614, 0.888, 2.203], [0.0, 3.552, 2.203], [1.538, 6.215, 2.203], [3.076, 8.879, 2.203], [1.538, 0.888, 2.203], [3.076, 3.552, 2.203], [3.076, 7.103, 2.826], [4.614, 9.767, 2.826], [3.076, 1.776, 2.826], [4.614, 4.44, 2.826], [0.0, 7.103, 2.826], [1.538, 9.767, 2.826], [0.0, 1.776, 2.826], [1.538, 4.44, 2.826], [3.072, 7.095, 4.727], [4.612, 9.763, 4.719], [3.078, 1.782, 4.713], [4.617, 4.442, 4.724], [-0.003, 7.101, 4.727], [1.538, 9.764, 4.717], [0.001, 1.78, 4.713], [1.538, 4.442, 4.723], [4.612, 6.211, 5.372], [0.001, 8.876, 5.355], [4.615, 0.889, 5.337], [0.005, 3.553, 5.359], [1.53, 6.212, 5.372], [3.072, 8.868, 5.352], [1.541, 0.893, 5.332], [3.078, 3.558, 5.354], [1.548, 0.894, 7.207], [4.618, 0.888, 7.215], [3.079, 3.564, 7.24], [3.069, 8.857, 7.238], [0.004, 8.875, 7.243], [0.01, 3.55, 7.249], [4.606, 6.209, 7.269], [1.517, 6.21, 7.27], [3.073, 10.64, 7.805], [0.017, 0.009, 7.826], [4.616, 2.669, 7.844], [1.561, 2.662, 7.872], [4.619, 7.99, 7.879], [3.052, 5.337, 7.902], [1.527, 7.98, 7.908], [6.136, 5.31, 7.924], [3.068, 10.628, 9.668], [0.027, 0.037, 9.706], [4.626, 2.656, 9.725], [4.625, 8.002, 9.773], [1.603, 2.652, 9.773], [3.035, 5.349, 9.808], [1.509, 7.986, 9.827], [6.112, 5.285, 9.842], [4.602, 0.875, 10.234], [3.072, 8.867, 10.364], [1.581, 0.881, 10.378], [6.147, 8.953, 10.39], [0.03, 3.451, 10.405], [4.576, 6.23, 10.425], [3.145, 3.578, 10.428], [1.455, 6.199, 10.51], [4.316, 0.629, 12.043], [3.285, 9.035, 12.223], [5.977, 9.357, 12.239], [0.101, 3.014, 12.246], [1.959, 0.901, 12.275], [4.351, 6.126, 12.308], [3.311, 3.94, 12.32], [1.177, 6.219, 12.438], [5.805, 4.724, 13.654], [2.789, 7.281, 13.677], [5.816, 1.047, 13.659], [5.72, 7.626, 13.705], [1.902, 2.831, 13.712], [1.64, 9.747, 13.726], [4.272, 2.683, 14.716], [4.354, 9.843, 14.826], [4.413, 6.137, 15.176], [1.248, 4.478, 15.552], [1.288, 0.93, 15.545], [1.197, 8.011, 15.612], [5.085, 0.942, 16.542], [5.041, 8.118, 16.514], [5.061, 4.281, 16.531], [2.6, 9.812, 16.559], [2.613, 2.676, 16.557], [2.533, 6.246, 16.6], [0.174, 6.223, 17.64], [0.286, 9.856, 17.668], [0.325, 2.619, 17.675], [3.325, 4.428, 18.313], [3.329, 8.065, 18.312], [3.383, 0.89, 18.296], [5.669, 4.429, 19.309], [5.647, 8.067, 19.277], [5.692, 0.86, 19.497], [1.984, 6.259, 19.358], [2.01, 9.818, 19.41], [2.026, 2.623, 19.374], [4.305, 6.236, 20.352], [4.317, 9.798, 20.548], [4.374, 2.654, 20.443], [1.279, 4.492, 21.009], [1.199, 7.998, 21.048], [1.307, 0.893, 21.199]]}, "structure_relaxed_in_r2scan": {"lattice_angstrom": [[6.152, 0.0, 0.0], [0.0, 10.655, 0.0], [2.788, -3.028, 37.476]], "species": ["Rh", "Rh", "Rh", "Rh", "Rh", "Rh", "Ge", "Ge", "Ge", "Ge", "Ge", "Ge", "Si", "Rh", "Rh", "Rh", "Rh", "Rh", "Rh", "Si", "Si", "Si", "Si", "Si", "Si", "Si", "Si", "C", "C", "C", "C", "C", "C", "C", "C", "Si", "Si", "Si", "Si", "Si", "Si", "Si", "Si", "C", "C", "C", "C", "C", "C", "C", "C", "Si", "Si", "Si", "Si", "Si", "Si", "Si", "Si", "C", "C", "C", "C", "C", "C", "C", "C", "Si", "Si", "Si", "Si", "Si", "Si", "Si", "Si", "C", "C", "C", "C", "C", "C", "C", "C", "Si", "Si", "Si", "Si", "Si", "Si", "Si", "Si", "C", "C", "C", "C", "C", "C", "C", "C", "Si", "Si", "Si", "Si", "Si", "Si", "Si", "Si", "C", "C", "C", "C", "C", "C", "C", "C", "Si", "Si", "Si", "Si", "Si", "Si", "Si", "Si", "C", "C", "C", "C", "C", "C", "C", "C", "Si", "Si", "Si", "Si", "Si", "Si", "Si", "Si", "C", "C", "C", "C", "C", "C", "C", "C", "Si", "Si", "Si", "Si", "Si", "Si", "Si", "Si", "C", "C", "C", "C", "C", "C", "C", "C", "Si", "Si", "Si", "Si", "Si", "Si", "Si", "Si", "Rh", "Rh", "Rh", "Rh", "Rh", "Rh", "Ge", "Ge", "Ge", "Ge", "Ge", "Ge", "Rh", "Rh", "Rh", "Rh", "Rh", "Rh", "Ge", "Ge", "Ge", "Ge", "Ge", "Ge", "Rh", "Rh", "Rh", "Rh", "Rh", "Rh", "Ge", "Ge", "Ge", "Ge", "Ge", "Ge"], "cartesian_positions_angstrom": [[2.405, 0.237, -15.463], [-0.009, 5.666, -15.326], [2.394, 7.488, -15.379], [-0.087, 1.933, -15.334], [-0.061, 9.247, -15.295], [2.332, 4.022, -14.888], [3.895, 5.806, -14.41], [3.824, 9.184, -14.237], [3.641, 2.047, -14.215], [0.781, 0.241, -13.615], [0.723, 7.635, -13.555], [0.202, 3.65, -13.596], [1.812, 5.405, -12.774], [3.008, 0.166, -12.69], [5.594, 5.732, -12.608], [3.008, 7.458, -12.51], [5.408, 1.754, -12.524], [5.51, 9.24, -12.321], [3.004, 3.506, -12.059], [4.482, 7.955, -10.497], [1.657, 7.959, -10.465], [6.076, 0.087, -10.455], [3.088, 5.38, -10.407], [4.698, 2.583, -10.404], [1.521, 2.666, -10.399], [0.004, 5.356, -10.366], [3.112, 0.003, -10.381], [0.019, 8.861, -9.981], [3.116, 3.548, -9.822], [1.514, 0.895, -9.804], [0.023, 3.573, -9.755], [4.609, 6.226, -9.735], [1.546, 6.212, -9.731], [3.073, 8.908, -9.685], [4.597, 0.875, -9.632], [-0.016, 8.884, -7.958], [1.522, 0.898, -7.893], [3.085, 3.552, -7.9], [4.607, 6.222, -7.862], [0.011, 3.557, -7.871], [1.545, 6.219, -7.863], [3.068, 8.886, -7.845], [4.611, 0.885, -7.812], [-0.001, 7.12, -7.273], [1.51, 9.774, -7.275], [4.615, 4.44, -7.255], [1.551, 4.441, -7.252], [4.621, 9.756, -7.236], [3.06, 1.787, -7.248], [3.073, 7.109, -7.226], [0.001, 1.789, -7.228], [3.074, 7.105, -5.348], [4.621, 9.759, -5.349], [3.069, 1.782, -5.352], [4.614, 4.44, -5.355], [0.002, 7.114, -5.364], [1.525, 9.769, -5.366], [0.004, 1.782, -5.346], [1.545, 4.44, -5.356], [4.617, 6.218, -4.724], [0.002, 8.878, -4.714], [4.611, 0.888, -4.724], [0.003, 3.557, -4.719], [1.534, 6.216, -4.723], [3.07, 8.884, -4.724], [1.537, 0.886, -4.72], [3.078, 3.554, -4.716], [4.614, 6.215, -2.832], [0.0, 8.879, -2.832], [4.614, 0.888, -2.832], [0.0, 3.552, -2.832], [1.538, 6.215, -2.832], [3.076, 8.879, -2.832], [1.538, 0.888, -2.832], [3.076, 3.552, -2.832], [6.152, 5.327, -2.209], [1.538, 7.991, -2.209], [0.0, 0.0, -2.209], [1.538, 2.664, -2.209], [3.076, 5.327, -2.209], [4.614, 7.991, -2.209], [3.076, 10.655, -2.209], [4.614, 2.664, -2.209], [6.152, 5.327, -0.315], [1.538, 7.991, -0.315], [0.0, 0.0, -0.315], [1.538, 2.664, -0.315], [3.076, 5.327, -0.315], [4.614, 7.991, -0.315], [3.076, 10.655, -0.315], [4.614, 2.664, -0.315], [4.614, 6.215, 0.315], [0.0, 8.879, 0.315], [4.614, 0.888, 0.315], [0.0, 3.552, 0.315], [1.538, 6.215, 0.315], [3.076, 8.879, 0.315], [1.538, 0.888, 0.315], [3.076, 3.552, 0.315], [4.614, 6.215, 2.203], [0.0, 8.879, 2.203], [4.614, 0.888, 2.203], [0.0, 3.552, 2.203], [1.538, 6.215, 2.203], [3.076, 8.879, 2.203], [1.538, 0.888, 2.203], [3.076, 3.552, 2.203], [3.076, 7.103, 2.826], [4.614, 9.767, 2.826], [3.076, 1.776, 2.826], [4.614, 4.44, 2.826], [0.0, 7.103, 2.826], [1.538, 9.767, 2.826], [0.0, 1.776, 2.826], [1.538, 4.44, 2.826], [3.072, 7.096, 4.727], [4.61, 9.765, 4.721], [3.075, 1.782, 4.714], [4.614, 4.442, 4.724], [-0.003, 7.103, 4.725], [1.536, 9.766, 4.719], [-0.002, 1.783, 4.714], [1.537, 4.444, 4.724], [4.614, 6.212, 5.37], [-0.003, 8.879, 5.356], [4.612, 0.892, 5.338], [0.001, 3.557, 5.36], [1.528, 6.214, 5.371], [3.07, 8.868, 5.352], [1.534, 0.894, 5.332], [3.075, 3.557, 5.355], [1.537, 0.895, 7.208], [4.611, 0.894, 7.217], [3.079, 3.564, 7.243], [3.064, 8.861, 7.237], [-0.003, 8.879, 7.245], [0.005, 3.555, 7.253], [4.612, 6.212, 7.268], [1.52, 6.216, 7.269], [3.064, 10.645, 7.802], [0.003, 0.013, 7.832], [4.615, 2.669, 7.856], [1.552, 2.664, 7.864], [4.611, 7.99, 7.876], [3.06, 5.34, 7.888], [1.52, 7.986, 7.899], [6.143, 5.315, 7.927], [3.058, 10.64, 9.66], [0.007, 0.037, 9.713], [4.621, 2.661, 9.745], [4.614, 7.995, 9.774], [1.586, 2.656, 9.761], [3.059, 5.359, 9.787], [1.505, 7.994, 9.819], [6.142, 5.302, 9.86], [4.573, 0.879, 10.273], [3.063, 8.88, 10.348], [1.568, 0.887, 10.364], [6.129, 8.95, 10.38], [0.03, 3.469, 10.424], [4.596, 6.227, 10.443], [3.12, 3.585, 10.399], [1.502, 6.225, 10.506], [4.324, 0.609, 12.103], [3.236, 9.075, 12.198], [5.927, 9.291, 12.229], [0.127, 3.055, 12.274], [1.869, 0.87, 12.257], [4.423, 6.043, 12.34], [3.2, 3.964, 12.266], [1.424, 6.192, 12.46], [6.057, 4.791, 13.683], [2.979, 7.381, 13.744], [5.904, 1.072, 13.61], [5.814, 7.588, 13.747], [2.01, 2.747, 13.711], [1.558, 9.69, 13.664], [4.371, 2.694, 14.677], [4.728, 9.734, 14.908], [4.507, 6.012, 15.131], [1.375, 4.389, 15.62], [1.455, 0.858, 15.527], [1.293, 7.861, 15.641], [5.224, 0.942, 16.48], [5.158, 7.929, 16.546], [5.188, 4.197, 16.526], [2.758, 9.645, 16.43], [2.762, 2.627, 16.571], [2.704, 6.153, 16.62], [0.326, 6.096, 17.663], [0.419, 9.788, 17.569], [0.493, 2.553, 17.657], [3.468, 4.329, 18.352], [3.448, 7.97, 18.331], [3.525, 0.813, 18.225], [5.818, 4.304, 19.325], [5.803, 8.017, 19.251], [5.819, 0.795, 19.431], [2.097, 6.164, 19.368], [2.13, 9.775, 19.329], [2.146, 2.5, 19.409], [4.453, 6.154, 20.312], [4.434, 9.724, 20.445], [4.475, 2.556, 20.433], [1.422, 4.399, 21.036], [1.315, 7.92, 21.015], [1.404, 0.784, 21.154]]}}, {"contact_face": "(010)", "contact_strains_percent": [-4.3, -5.8], "area_angstrom2": 32.8, "formula": "C32Ge17Rh19Si36", "electron_barrier_eV": 1.22, "hole_barrier_eV": 1.92, "interface_energy_J_per_m2": 1.49, "rough_electron_barrier_at_the_opposite_face_eV": 1.76, "k_mesh": [6, 4, 1], "largest_force_eV_per_angstrom": 0.101, "relaxation_settled": true, "thickest_mixed_layer_angstrom": 0.0, "contact_atoms": 36, "contact_atoms_over_3.6_angstrom_from_the_semiconductors": 27, "structure_from_the_learned_potential": {"lattice_angstrom": [[4.614, 2.664, 0.0], [-3.076, 5.327, 0.0], [-1.545, 0.655, 38.769]], "species": ["Ge", "Ge", "Rh", "Rh", "Rh", "Rh", "Ge", "Ge", "Si", "Si", "Si", "Si", "C", "C", "C", "C", "Si", "Si", "Si", "Si", "C", "C", "C", "C", "Si", "Si", "Si", "Si", "C", "C", "C", "C", "Si", "Si", "Si", "Si", "C", "C", "C", "C", "Si", "Si", "Si", "Si", "C", "C", "C", "C", "Si", "Si", "Si", "Si", "C", "C", "C", "C", "Si", "Si", "Si", "Si", "C", "C", "C", "C", "Si", "Si", "Si", "Si", "C", "C", "C", "C", "Si", "Si", "Si", "Si", "Rh", "Rh", "Rh", "Ge", "Ge", "Ge", "Rh", "Rh", "Rh", "Rh", "Ge", "Ge", "Ge", "Rh", "Ge", "Rh", "Rh", "Rh", "Ge", "Ge", "Ge", "Rh", "Ge", "Rh", "Rh", "Rh", "Ge", "Ge"], "cartesian_positions_angstrom": [[0.428, 2.391, -14.513], [0.739, 7.184, -14.515], [-1.496, 3.902, -14.464], [1.082, 4.763, -14.468], [2.113, 2.54, -12.809], [0.172, 0.573, -12.807], [-0.493, 5.44, -12.689], [2.917, 4.856, -12.69], [1.588, 2.628, -10.466], [-0.009, 0.067, -10.464], [-0.008, 5.32, -10.359], [3.062, 5.329, -10.358], [0.024, 3.526, -9.801], [1.526, 6.254, -9.8], [-1.532, 6.21, -9.731], [3.07, 3.562, -9.73], [0.008, 3.544, -7.888], [1.533, 6.232, -7.888], [-1.539, 6.218, -7.865], [3.075, 3.555, -7.864], [1.531, 4.45, -7.26], [-1.534, 4.434, -7.258], [0.0, 7.108, -7.242], [0.002, 1.779, -7.24], [0.002, 7.106, -5.352], [0.001, 1.779, -5.351], [1.536, 4.445, -5.36], [-1.537, 4.437, -5.358], [1.538, 6.217, -4.72], [1.539, 0.887, -4.721], [3.074, 3.555, -4.721], [0.001, 3.555, -4.72], [1.538, 6.215, -2.832], [1.538, 0.888, -2.832], [3.076, 3.552, -2.832], [0.0, 3.552, -2.832], [3.076, 5.327, -2.209], [0.0, 5.327, -2.209], [0.0, 0.0, -2.209], [1.538, 2.664, -2.209], [3.076, 5.327, -0.315], [0.0, 5.327, -0.315], [0.0, 0.0, -0.315], [1.538, 2.664, -0.315], [1.538, 6.215, 0.315], [1.538, 0.888, 0.315], [3.076, 3.552, 0.315], [0.0, 3.552, 0.315], [1.538, 6.215, 2.203], [1.538, 0.888, 2.203], [3.076, 3.552, 2.203], [0.0, 3.552, 2.203], [0.0, 7.103, 2.826], [0.0, 1.776, 2.826], [1.538, 4.44, 2.826], [-1.538, 4.44, 2.826], [-0.004, 7.108, 4.717], [-0.002, 1.775, 4.722], [1.537, 4.438, 4.716], [-1.531, 4.436, 4.719], [1.538, 6.216, 5.33], [1.536, 0.886, 5.354], [3.07, 3.558, 5.363], [0.008, 3.544, 5.373], [1.531, 6.223, 7.198], [-1.544, 6.205, 7.241], [3.07, 3.558, 7.256], [0.021, 3.539, 7.272], [0.008, 5.323, 7.838], [4.597, 2.658, 7.841], [-1.551, 2.691, 7.875], [1.564, 2.639, 7.908], [0.028, 5.525, 9.699], [1.339, 7.725, 9.711], [-1.596, 2.978, 9.738], [1.785, 2.472, 9.814], [0.214, 3.59, 11.096], [-1.752, 5.919, 11.165], [3.139, 3.906, 11.29], [1.377, 5.46, 12.013], [2.176, 2.486, 13.285], [-0.954, 2.967, 13.311], [1.508, 7.348, 13.365], [-0.494, 5.36, 13.538], [3.268, 4.037, 15.137], [0.706, 3.198, 15.17], [0.989, 0.703, 15.256], [1.312, 5.612, 15.203], [2.26, 2.578, 16.998], [-0.485, 5.38, 16.997], [-1.077, 3.001, 16.995], [1.522, 7.224, 17.036], [3.297, 4.025, 18.825], [0.705, 3.183, 18.818], [1.048, 0.682, 18.832], [1.282, 5.555, 18.835], [2.249, 2.586, 20.663], [-0.493, 5.381, 20.656], [-1.062, 2.998, 20.666], [1.526, 7.215, 20.639], [3.3, 4.011, 22.513], [0.698, 3.194, 22.518], [1.032, 0.667, 22.46], [1.284, 5.572, 22.458]]}, "structure_relaxed_in_r2scan": {"lattice_angstrom": [[4.614, 2.664, 0.0], [-3.076, 5.327, 0.0], [-1.564, 0.664, 38.719]], "species": ["Ge", "Ge", "Rh", "Rh", "Rh", "Rh", "Ge", "Ge", "Si", "Si", "Si", "Si", "C", "C", "C", "C", "Si", "Si", "Si", "Si", "C", "C", "C", "C", "Si", "Si", "Si", "Si", "C", "C", "C", "C", "Si", "Si", "Si", "Si", "C", "C", "C", "C", "Si", "Si", "Si", "Si", "C", "C", "C", "C", "Si", "Si", "Si", "Si", "C", "C", "C", "C", "Si", "Si", "Si", "Si", "C", "C", "C", "C", "Si", "Si", "Si", "Si", "C", "C", "C", "C", "Si", "Si", "Si", "Si", "Rh", "Rh", "Rh", "Ge", "Ge", "Ge", "Rh", "Rh", "Rh", "Rh", "Ge", "Ge", "Ge", "Rh", "Ge", "Rh", "Rh", "Rh", "Ge", "Ge", "Ge", "Rh", "Ge", "Rh", "Rh", "Rh", "Ge", "Ge"], "cartesian_positions_angstrom": [[0.437, 2.395, -14.556], [0.754, 7.171, -14.553], [-1.46, 3.934, -14.444], [1.139, 4.759, -14.443], [2.082, 2.543, -12.808], [0.164, 0.534, -12.812], [-0.468, 5.442, -12.684], [2.94, 4.868, -12.681], [1.577, 2.629, -10.452], [-0.015, 0.059, -10.454], [-0.017, 5.319, -10.352], [3.055, 5.326, -10.351], [0.018, 3.527, -9.803], [1.52, 6.25, -9.802], [-1.541, 6.211, -9.732], [3.066, 3.56, -9.732], [0.007, 3.541, -7.888], [1.529, 6.233, -7.888], [-1.544, 6.216, -7.864], [3.07, 3.551, -7.864], [1.529, 4.449, -7.258], [-1.537, 4.433, -7.257], [-0.006, 7.105, -7.238], [-0.005, 1.775, -7.239], [-0.002, 7.103, -5.35], [-0.002, 1.777, -5.351], [1.532, 4.444, -5.358], [-1.538, 4.436, -5.358], [1.537, 6.217, -4.718], [1.536, 0.886, -4.72], [3.072, 3.554, -4.72], [0.0, 3.553, -4.718], [1.538, 6.215, -2.832], [1.538, 0.888, -2.832], [3.076, 3.552, -2.832], [0.0, 3.552, -2.832], [3.076, 5.327, -2.209], [0.0, 5.327, -2.209], [0.0, 0.0, -2.209], [1.538, 2.664, -2.209], [3.076, 5.327, -0.315], [0.0, 5.327, -0.315], [0.0, 0.0, -0.315], [1.538, 2.664, -0.315], [1.538, 6.215, 0.315], [1.538, 0.888, 0.315], [3.076, 3.552, 0.315], [0.0, 3.552, 0.315], [1.538, 6.215, 2.203], [1.538, 0.888, 2.203], [3.076, 3.552, 2.203], [0.0, 3.552, 2.203], [0.0, 7.103, 2.826], [0.0, 1.776, 2.826], [1.538, 4.44, 2.826], [-1.538, 4.44, 2.826], [-0.005, 7.104, 4.72], [-0.004, 1.773, 4.722], [1.537, 4.434, 4.718], [-1.534, 4.436, 4.721], [1.538, 6.212, 5.334], [1.532, 0.885, 5.356], [3.072, 3.554, 5.365], [0.005, 3.543, 5.37], [1.531, 6.218, 7.202], [-1.551, 6.204, 7.244], [3.071, 3.541, 7.261], [0.017, 3.538, 7.272], [0.001, 5.324, 7.828], [4.6, 2.644, 7.86], [-1.549, 2.673, 7.875], [1.557, 2.637, 7.912], [0.002, 5.545, 9.685], [1.345, 7.712, 9.747], [-1.561, 2.912, 9.74], [1.744, 2.501, 9.823], [0.194, 3.668, 11.088], [-1.743, 5.947, 11.17], [3.12, 3.878, 11.29], [1.413, 5.489, 12.04], [2.19, 2.474, 13.337], [-0.92, 2.988, 13.325], [1.519, 7.372, 13.407], [-0.455, 5.364, 13.549], [3.271, 4.048, 15.139], [0.698, 3.225, 15.197], [1.002, 0.749, 15.263], [1.341, 5.617, 15.235], [2.257, 2.577, 17.012], [-0.473, 5.383, 16.986], [-1.078, 3.011, 17.006], [1.521, 7.265, 17.033], [3.312, 4.024, 18.833], [0.704, 3.206, 18.824], [1.059, 0.71, 18.814], [1.303, 5.564, 18.796], [2.259, 2.57, 20.633], [-0.457, 5.384, 20.621], [-1.078, 3.02, 20.634], [1.542, 7.243, 20.608], [3.309, 4.004, 22.458], [0.693, 3.208, 22.458], [1.034, 0.681, 22.404], [1.292, 5.567, 22.408]]}}], "notes_on_the_results": {"notes": ["the chemical potentials given are in the middle of the range that the two crystals allow; the search could add or remove atoms at those, as if from a reservoir, and the interface energy includes what that gained; had the two crystals been their only source, with pure elements left over, the same cells would give about 2.2 J/m², or less if those elements reacted in turn", "the learned potential has this contact's own cell up to 4% from r²SCAN's, so its choice of cells, and the strain energy that the interface energy rests on, are less sure"]}, "run_times": ["structure search with the learned potential PET-MAD, 2 runs (104 to 207 atoms): 599 to 1,374 s each on 16 vCPUs (AMD EPYC).", "r²SCAN relaxation in our DFT code, 2 runs (104 to 207 atoms): 107 to 713 s each on 16 vCPUs (Intel Xeon).", "r²SCAN single point in our DFT code (207 atoms): 1,208 s on 16 vCPUs (Intel Xeon).", "r²SCAN single point in our DFT code (104 atoms): 120 s on 16 vCPUs (AMD EPYC)."]}